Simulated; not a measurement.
{"formula": "LiAg5Br2Cl4", "space_group": "Amm2", "property": "electric field gradients and quadrupole couplings", "method": {"name": "r²SCAN+rVV10", "program": "dft", "known_error": "In our tests on 74 crystals, 83 quadrupole couplings of various elements lay typically 10% from the measured ones, and within 25% four times in five, though small ones can be far off."}, "notes": ["The gradients are for atoms at rest. Vzz is the tensor's principal value of largest size. A coupling is the size of eQVzz/h, for the isotope's tabulated quadrupole moment Q (Stone, IAEA, INDC(NDS)-0833, 2021). A site's number counts its element's sites in the structure's order.", "The remaining notes are on the crystal's structure and ground state.", "r²SCAN+rVV10 puts Cu's and Ag's filled d levels too high, so such a compound's gap is typically 1 to 2 eV too narrow, and can close."], "caution": "Some of these results are doubtful; see the notes after them.", "structure": {"cell": {"a": 7.89, "b": 11.641, "c": 6.096}, "sites": [["Li", "2a", 0, 0, 0], ["Ag", "2b", 0.5, 0, -0.0394], ["Ag", "8f", 0.2396, 0.2056, 0.5689], ["Br", "4e", 0.5, 0.1628, 0.2815], ["Cl", "4c", 0.224, 0, 0.7492], ["Cl", "4d", 0, 0.1624, 0.2251]], "relaxed_in": "r²SCAN+rVV10", "starting_structure": "a calculated one from the Alexandria database"}, "values": {"sites": {"Li": {"Vzz_1e21_V_per_m2": -0.031, "asymmetry": 0.25, "isotope": "7Li", "quadrupole_coupling_size_MHz": 0.03, "highest_NQR_line_MHz": 0.015}, "Ag1": {"Vzz_1e21_V_per_m2": 5.63, "asymmetry": 0.38}, "Ag2": {"Vzz_1e21_V_per_m2": -4.53, "asymmetry": 0.87}, "Br": {"Vzz_1e21_V_per_m2": -14.1, "asymmetry": 0.57, "isotope": "79Br", "quadrupole_coupling_size_MHz": 105, "highest_NQR_line_MHz": 55.4}, "Cl1": {"Vzz_1e21_V_per_m2": -5.11, "asymmetry": 0.66, "Vzz_axis": "at 15° to its shortest bond (to Li)", "isotope": "35Cl", "quadrupole_coupling_size_MHz": 10.1, "highest_NQR_line_MHz": 5.4}, "Cl2": {"Vzz_1e21_V_per_m2": 3.84, "asymmetry": 0.52, "Vzz_axis": "along a", "isotope": "35Cl", "quadrupole_coupling_size_MHz": 7.59, "highest_NQR_line_MHz": 3.97}}}, "ground_state": {"method": "r²SCAN+rVV10", "program": "dft", "energy_above_hull_meV_per_atom": 53, "magnetic_order": "none"}, "notes_on_the_results": {"notes": ["By Löwdin's projections, Cl1's p orbital along the axis of Vzz holds 1.93 electrons, and the two across it 1.86 each on average; Cl2's p orbital along the axis of Vzz holds 1.85 electrons, and the two across it 1.90 each on average. These counts move charge from anions to cations, so they compare only between sites with like neighbours, and to about 0.03 electron. In our tests an imbalance of under 0.2 electron followed the gradient poorly.", "Where the asymmetry is near 1, Vzz's sign and axis say little."]}, "run_times": {"this_property": ["r²SCAN+rVV10 single point with electric field gradients (12 atoms, 144 k-points): 46 s on 4 vCPUs (Intel Xeon).", "r²SCAN+rVV10 single point (12 atoms, 144 k-points): 66 s on 4 vCPUs (Intel Xeon).", "Together these used 7.5 vCPU-minutes."]}}